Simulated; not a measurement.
{"formula": "La2ScMg6", "space_group": "P6/mmm", "property": "electric field gradients and quadrupole couplings", "method": {"name": "r²SCAN", "program": "dft", "known_error": "In our tests on 74 crystals, 83 quadrupole couplings of various elements lay typically 10% from the measured ones, and within 25% four times in five, though small ones can be far off."}, "notes": ["The gradients are for atoms at rest. Vzz is the tensor's principal value of largest size. A coupling is the size of eQVzz/h, for the isotope's tabulated quadrupole moment Q (Stone, IAEA, INDC(NDS)-0833, 2021)."], "caution": "Some of these results are doubtful; see the notes after them.", "values": {"sites": {"La": {"Vzz_1e21_V_per_m2": 22.7, "asymmetry": 0.0, "isotope": "139La", "quadrupole_coupling_size_MHz": 113, "highest_NQR_line_MHz": 24.2}, "Sc": {"Vzz_1e21_V_per_m2": -3.4, "asymmetry": 0.0, "Vzz_axis": "along c (towards a neighbouring Sc)", "isotope": "45Sc", "quadrupole_coupling_size_MHz": 18.1, "highest_NQR_line_MHz": 3.88}, "Mg": {"Vzz_1e21_V_per_m2": 0.91, "asymmetry": 0.22, "isotope": "25Mg", "quadrupole_coupling_size_MHz": 4.39, "highest_NQR_line_MHz": 1.3}}}, "structure": {"cell": {"a": 9.182, "c": 3.296}, "sites": [["La", "2c", "1/3", "2/3", 0], ["Sc", "1a", 0, 0, 0], ["Mg", "6k", 0.3209, 0, 0.5]], "relaxed_in": "r²SCAN", "starting_structure": "a calculated one from the Alexandria database"}, "ground_state": {"method": "r²SCAN", "program": "dft", "energy_above_hull_meV_per_atom": 70, "magnetic_order": "none"}, "notes_on_the_results": {"notes": ["At La and Mg, a coarser mesh of k-points may change the gradient by up to a quarter, or by 0.04 × 10²¹ V/m² where it is small."]}, "run_times": {"this_property": ["r²SCAN single point with electric field gradients (9 atoms, 2,025 k-points): 12 s on 16 vCPUs (AMD EPYC).", "r²SCAN single point with electric field gradients (9 atoms, 931 k-points): 23 s on 4 vCPUs (AMD EPYC).", "Together these used 4.7 vCPU-minutes."]}}